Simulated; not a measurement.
{"formula": "BaSrCaAu2", "space_group": "C2/m", "property": "electric field gradients and quadrupole couplings", "method": {"name": "r²SCAN", "program": "dft", "known_error": "These runs use's own PAW data, which differ from the ground state's."}, "notes": ["The gradients are for atoms at rest. Vzz is the tensor's principal value of largest size. A coupling is the size of eQVzz/h, for the isotope's tabulated quadrupole moment Q (Stone, IAEA, INDC(NDS)-0833, 2021). A site's number counts its element's sites in the structure's order.", "Spin–orbit coupling is left out, which can move the gradients at and beside Au. In our tests it moved some heavy elements' by next to nothing, and Bi's in Bi₂Se₃ by over half."], "caution": "Some of these results are doubtful; see the notes after them.", "values": {"sites": {"Ba": {"Vzz_1e21_V_per_m2": 6.23, "asymmetry": 0.1, "isotope": "137Ba", "quadrupole_coupling_size_MHz": 35.6, "highest_NQR_line_MHz": 17.8}, "Sr": {"Vzz_1e21_V_per_m2": 2.85, "asymmetry": 0.53, "isotope": "87Sr", "quadrupole_coupling_size_MHz": 21.1, "highest_NQR_line_MHz": 3.43}, "Ca": {"Vzz_1e21_V_per_m2": -1.1, "asymmetry": 0.39, "isotope": "43Ca", "quadrupole_coupling_size_MHz": 1.09, "highest_NQR_line_MHz": 0.23}, "Au1": {"Vzz_1e21_V_per_m2": 14.0, "asymmetry": 0.23, "Vzz_axis": "at 60° to its shortest bond (to Ca)", "isotope": "197Au", "quadrupole_coupling_size_MHz": 185, "highest_NQR_line_MHz": 93.3}, "Au2": {"Vzz_1e21_V_per_m2": -9.93, "asymmetry": 0.82, "Vzz_axis": "towards a neighbouring Ca", "isotope": "197Au", "quadrupole_coupling_size_MHz": 131, "highest_NQR_line_MHz": 72.6}}}, "structure": {"cell": {"a": 16.214, "b": 4.794, "c": 12.012, "beta": 129.93}, "sites": [["Ba", "4i", 0.0471, 0, 0.2294], ["Sr", "4i", 0.2626, 0, 0.8701], ["Ca", "4i", 0.3728, 0, 0.4563], ["Au", "4i", 0.2585, 0, 0.5898], ["Au", "4i", 0.4026, 0, 0.2301]], "relaxed_in": "r²SCAN", "starting_structure": "a calculated one from the Alexandria database"}, "ground_state": {"method": "r²SCAN", "program": "dft", "energy_above_hull_meV_per_atom": 33, "magnetic_order": "none"}, "notes_on_the_results": {"notes": ["By Löwdin's projections in the DFT code, Au1's d orbitals hold 9.71 electrons, and dxy + dx²−y² − (dxz + dyz)/2 − dz² is 0.00, with z along the axis of Vzz; Au2's d orbitals hold 9.70 electrons, and dxy + dx²−y² − (dxz + dyz)/2 − dz² is 0.00, with z along the axis of Vzz. These counts move charge from anions to cations, so they compare only between sites with like neighbours, and to about 0.03 electron. A positive imbalance makes Vzz more positive, but uneven p orbitals, which aren't counted, often outweigh it.", "The gradient at Au1 and Au2 is less sure than the known error says. Those of linear gold(I) were 11 to 38% too small, and those of square-planar gold(III) up to 1.9 mm/s off, most of all where the measured one is near zero.", "At Ba, Sr and Ca, a coarser mesh of k-points may change the gradient by up to a quarter, or by 0.04 × 10²¹ V/m² where it is small.", "Where the asymmetry is near 1, Vzz's sign and axis say little."]}, "run_times": {"this_property": ["r²SCAN single point with electric field gradients (10 atoms, 1,120 k-points): 58 s on 16 vCPUs (Intel Xeon).", "r²SCAN single point with electric field gradients on a coarser k-mesh as a check (10 atoms, 540 k-points): 2.2 min on 4 vCPUs (Intel Xeon).", "r²SCAN single point (10 atoms, 300 k-points): 24 s on 16 vCPUs (AMD EPYC).", "Together these used 31 vCPU-minutes."]}}